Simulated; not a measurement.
{"formula": "Cr4Mn", "space_group": "C2/m", "property": "electric field gradients and quadrupole couplings", "method": {"name": "r²SCAN", "program": "dft", "known_error": "In our tests on 74 crystals, none a known magnet or with a U, 83 quadrupole couplings lay typically 10% from the measured ones, but small ones can be far off, and in four salts with nearly degenerate d orbitals Fe's Mössbauer splittings were mostly 1.6 to 3 times too large."}, "notes": ["The gradients are for atoms at rest. Vzz is the tensor's principal value of largest size. A coupling is the size of eQVzz/h, for the isotope's tabulated quadrupole moment Q (Stone, IAEA, INDC(NDS)-0833, 2021). A site's number counts its element's sites in the structure's order.", "The gradients are those of the magnetic state, whose order, uneven filling of the orbitals or slight distortion can give a site a gradient or an asymmetry that the structure's symmetry forbids. Where it makes a site's atoms differ, the largest is given. An NQR line leaves out the hyperfine field of that order, which would split it.", "The remaining notes are on the crystal's structure and ground state.", "Another structure of this formula, one from Alexandria in space group I4/m, lies 13 meV per atom below the crystal.", "r²SCAN puts the magnetic metals Cr, Fe and Co too low in energy beside many of their compounds, so one that has been made can seem unstable, most of all where that element is among its competing phases.", "r²SCAN can give a metal moments that are too large, or that the real one lacks, and can choose the wrong order.", "r²SCAN's large moments on Cr made several metals' volumes over 5% too large in our tests."], "caution": "Some of these results are doubtful; see the notes after them.", "values": {"sites": {"Cr1": {"Vzz_1e21_V_per_m2": 0.13, "asymmetry": 0.98, "isotope": "53Cr", "quadrupole_coupling_size_MHz": 0.457, "highest_NQR_line_MHz": 0.263}, "Cr2": {"Vzz_1e21_V_per_m2": 0.18, "asymmetry": 0.11, "isotope": "53Cr", "quadrupole_coupling_size_MHz": 0.665, "highest_NQR_line_MHz": 0.333}, "Mn": {"Vzz_1e21_V_per_m2": -1.01, "asymmetry": 0.09, "Vzz_axis": "at 39° to its shortest bond (to Cr)", "isotope": "55Mn", "quadrupole_coupling_size_MHz": 8.03, "highest_NQR_line_MHz": 2.4}}}, "structure": {"cell": {"a": 12.408, "b": 4.207, "c": 2.599, "beta": 96.67}, "sites": [["Cr", "4i", 0.2012, 0, 0.8061], ["Cr", "4i", 0.3998, 0, 0.5948], ["Mn", "2a", 0, 0, 0]], "relaxed_in": "r²SCAN", "starting_structure": "a calculated one from the Alexandria database"}, "ground_state": {"method": "r²SCAN", "program": "dft", "energy_above_hull_meV_per_atom": 48, "magnetic_order": "antiferromagnetic"}, "notes_on_the_results": {"notes": ["By Löwdin's projections, Mn's d orbitals hold 5.59 electrons, and dxy + dx²−y² − (dxz + dyz)/2 − dz² is −0.06, with z along the axis of Vzz. These counts move charge from anions to cations, so they compare only between sites with like neighbours, and to about 0.03 electron. A positive imbalance makes Vzz more positive, but uneven p orbitals, which aren't counted, often outweigh it.", "At Cr1 and Cr2, a coarser mesh of k-points may change the gradient by up to a quarter, or by 0.04 × 10²¹ V/m² where it is small.", "Where the asymmetry is near 1, Vzz's sign and axis say little."]}, "run_times": {"this_property": ["r²SCAN single point with electric field gradients, 2 runs (10 atoms, spin-polarised): 2.4 min (1,500 k-points) and 3.9 min (3,456 k-points) on 16 vCPUs (AMD EPYC).", "r²SCAN single point (10 atoms, 768 k-points, spin-polarised): 92 s on 16 vCPUs (AMD EPYC).", "Together these used 2.1 vCPU-hours."]}}